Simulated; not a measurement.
{"formula": "Ti5Ta2Mo5", "space_group": "C2/m", "property": "optical response and colour of a metal", "method": {"name": "r²SCAN", "program": "dft", "known_error": "In our tests on 21 metals, its reflectance near 633 nm missed the measured one by 4 percentage points in the median, but by 19 to 28 in copper, TiN and AuAl₂, and in an earlier test by 38 in VN."}, "notes": ["The spectrum is that of independent particles, without local fields or spin–orbit coupling. The free electrons' damping isn't calculated, but taken as 0.1 eV. The transitions between bands are smeared by 0.1 eV, and their lifetimes, which would smooth peaks and dips, are left out.", "A reflectance is a flat surface's at normal incidence, and the colour is that of its mirror reflection in daylight. They and ε are means over polarisations. The film is free-standing and has that mean ε, and the sunlight is AM1.5G. The sphere is far smaller than the wavelength, and a value for a range is a mean over photon energy.", "The lowest plasmon is taken as the first energy at which ε₁ rises through zero with an ε₂ under 2, or under 5 if that zero is sharp. The strongest peak of energy loss can lie far higher. Over 8 eV ε₁ often grazes zero, so the plasmon can be many eV wide, and another zero could have counted. Its energy hasn't been tested against measurement."], "structure": {"cell": {"a": 13.27, "b": 3.183, "c": 10.293, "beta": 115.31}, "sites": [["Ti", "2a", 0, 0, 0], ["Ti", "4i", 0.0857, 0, 0.7513], ["Ti", "4i", 0.1587, 0, 0.5093], ["Ta", "4i", 0.4055, 0, 0.7474], ["Mo", "2d", 0, 0.5, 0.5], ["Mo", "4i", 0.2486, 0, 0.2419], ["Mo", "4i", 0.3284, 0, 0.9962]], "relaxed_in": "r²SCAN", "starting_structure": "a calculated one from the Alexandria database"}, "values": {"unscreened_plasma_energy_of_free_electrons_eV": 4.02, "least_unscreened_plasma_energy_over_polarisations_eV": 3.02, "polarisation_of_plasmon_and_onset": "in the direction in which the crystal conducts best", "lowest_plasmon_eV": 11.46, "interband_onset_eV": null, "reflectance_percent": {"450 nm": 55, "550 nm": 57, "633 nm": 60, "650 nm": 60}, "permittivity_at_633_nm": {"ε1": -2.6, "ε2": 27}, "interband_ε2": {"0.5 eV": 120, "0.75 eV": 69, "1 eV": 46, "1.25 eV": 36, "1.5 eV": 31, "2 eV": 26, "3 eV": 19, "5 eV": 15}, "plasmonic_quality_−ε1/ε2_at_633_nm": 0.1, "colour_CIELAB": {"L*": 81, "a*": 1, "b*": 2, "C*": 3}, "sunlight_absorbed_by_an_opaque_piece_percent": 36, "daylight_through_a_10_nm_film_percent": 18, "width_of_hyperbolic_range_eV": 0.0, "absorption_of_a_small_sphere_in_water_um2_per_um3": {"400 to 700 nm": 12, "700 to 1350 nm": 4.0}, "mean_interband_ε2_from_800_to_2500_nm": 55}, "ground_state": {"method": "r²SCAN", "program": "dft", "energy_above_hull_meV_per_atom": 78, "magnetic_order": "none"}, "notes_on_the_results": {"notes": ["The free electrons' plasma energy is 4.02 eV (5.2 along b, 3.6 at 5° from c and 3.0 nearly perpendicular to the bc plane). The plasmon is given for light polarised in the direction in which the crystal conducts best. That polarisation's ε₁ first rises through zero at 2.27 eV, but with an ε₂ of 23 that is too damped to count as a plasmon. The lowest zero that is sharp, or has little loss, is the plasmon at 11.46 eV.", "For light polarised in the direction in which the crystal conducts best, the ε₂ of the transitions between bands is already over 1 at 0.3 eV, the lowest energy that is looked at, so no onset is given. A clear window, in which it stays under 1 just above the plasmon, is looked for only where the plasmon lies under 5 eV.", "At 633 nm, depending on the polarisation, the reflectance runs from 58 to 62%, a contrast of 4 points.", "The absorption of a small sphere of it in water has no strong, clear peak between 0.5 and 5 eV, but rises to 33 μm² per μm³ by 5 eV. The sphere's plasmon needs ε₁ near −3.5 and a small ε₂.", "From 2.99 eV to 3.33 eV, ε₁ is negative for one polarisation and positive for another, and that is the widest of several such stretches. But to count as hyperbolic it has to be larger in size than ε₂ in both, and no such range is 0.05 eV wide. Within that stretch it comes nearest at 3.16 eV, where ε is −1.1 + 19i along b and 0.94 + 17i at 37° from c."]}, "run_times": {"this_property": ["r²SCAN single point with independent-particle optics (12 atoms, 400 k-points, 200 bands, k·p interpolation between the k-points): 2.1 min on 16 vCPUs (Intel Xeon)."]}}